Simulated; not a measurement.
{"series": "Responses to fields and strains: GaN with 3n Be on cation sites and n anion vacancies, in a cell of 48 formula units, stress-free", "what_changes": "the number n", "about": "These values are gathered from the members' own records, and the series may have further members that aren't given here. A pair of members is compared in the methods that have both. The methods disagree on it if two put it in opposite orders, each by more than any stated margin, and it's otherwise too close to tell if one is within that margin. Signs are counted likewise. A percentage is null where the mean size is within the margin. Agreement between methods doesn't show that they're right.", "quantities": [{"quantity": "the wurtzite phase's static permittivity along c", "methods_and_checks": ["DFT, for one domain at 0 K, from structures that the learned potential PET-MAD proposed. Each functional has its own relaxations. Against measurements, the static permittivity of stress-free cells in r²SCAN+rVV10 had errors of +0 to +1% (2 values) in GaN."], "members": [{"member": "n = 0 (Ga48N48)", "r²SCAN+rVV10": 10.54, "r²SCAN": 10.63, "PBEsol": 11.19, "LDA": 10.7, "HSE06": 10.28}, {"member": "n = 1 (Ga45Be3N47)", "r²SCAN+rVV10": 10.53, "r²SCAN": 10.58, "PBEsol": 11.2, "LDA": 10.74, "HSE06": 10.15}, {"member": "n = 2 (Ga42Be6N46)", "r²SCAN+rVV10": 10.21, "r²SCAN": 10.27, "PBEsol": 10.82, "LDA": 10.4, "HSE06": 9.9}, {"member": "n = 3 (Ga39Be9N45)", "r²SCAN+rVV10": 10.37, "r²SCAN": 10.43, "PBEsol": 10.96, "LDA": 10.57, "HSE06": 10.11}], "agreement": {"margin": 0.05, "all methods": {"on_each_member's_sign": {"agree": 4, "disagree": 0}, "on_each_pair's_order": {"agree": 4, "disagree": 0, "too_close_to_tell": 2}}, "r²SCAN against r²SCAN+rVV10": {"on_each_member's_sign": {"agree": 4, "disagree": 0}, "on_each_pair's_order": {"agree": 5, "disagree": 0, "too_close_to_tell": 1}, "mean_difference": 0.065, "mean_absolute_difference_as_percent_of_the_mean_size": 0.6, "mean_absolute_difference_in_changes_between_members_as_percent_of_their_mean_size": 10.4}, "PBEsol against r²SCAN+rVV10": {"on_each_member's_sign": {"agree": 4, "disagree": 0}, "on_each_pair's_order": {"agree": 5, "disagree": 0, "too_close_to_tell": 1}, "mean_difference": 0.63, "mean_absolute_difference_as_percent_of_the_mean_size": 6.1, "mean_absolute_difference_in_changes_between_members_as_percent_of_their_mean_size": 24.3}, "LDA against r²SCAN+rVV10": {"on_each_member's_sign": {"agree": 4, "disagree": 0}, "on_each_pair's_order": {"agree": 5, "disagree": 0, "too_close_to_tell": 1}, "mean_difference": 0.19, "mean_absolute_difference_as_percent_of_the_mean_size": 1.8, "mean_absolute_difference_in_changes_between_members_as_percent_of_their_mean_size": 13.9}, "HSE06 against r²SCAN+rVV10": {"on_each_member's_sign": {"agree": 4, "disagree": 0}, "on_each_pair's_order": {"agree": 4, "disagree": 0, "too_close_to_tell": 2}, "mean_difference": -0.302, "mean_absolute_difference_as_percent_of_the_mean_size": 2.9, "mean_absolute_difference_in_changes_between_members_as_percent_of_their_mean_size": 35.7}}}, {"quantity": "the wurtzite phase's e33, in C/m²", "methods_and_checks": ["DFT, for one domain at 0 K, from structures that the learned potential PET-MAD proposed. Each functional has its own relaxations. This quantity wasn't checked against measurements in GaN."], "members": [{"member": "n = 0 (Ga48N48)", "r²SCAN+rVV10": 0.79, "r²SCAN": 0.73, "PBEsol": 0.75, "LDA": 0.81, "HSE06": 0.77}, {"member": "n = 1 (Ga45Be3N47)", "r²SCAN+rVV10": 0.79, "r²SCAN": 0.73, "PBEsol": 0.76, "LDA": 0.82, "HSE06": 0.76}, {"member": "n = 2 (Ga42Be6N46)", "r²SCAN+rVV10": 0.74, "r²SCAN": 0.68, "PBEsol": 0.71, "LDA": 0.77, "HSE06": 0.72}, {"member": "n = 3 (Ga39Be9N45)", "r²SCAN+rVV10": 0.76, "r²SCAN": 0.71, "PBEsol": 0.73, "LDA": 0.78, "HSE06": 0.76}], "agreement": {"margin": 0.015, "all methods": {"on_each_member's_sign": {"agree": 4, "disagree": 0}, "on_each_pair's_order": {"agree": 2, "disagree": 0, "too_close_to_tell": 4}}, "r²SCAN against r²SCAN+rVV10": {"on_each_member's_sign": {"agree": 4, "disagree": 0}, "on_each_pair's_order": {"agree": 5, "disagree": 0, "too_close_to_tell": 1}, "mean_difference": -0.0575, "mean_absolute_difference_as_percent_of_the_mean_size": 7.5, "mean_absolute_difference_in_changes_between_members_as_percent_of_their_mean_size": 16.7}, "PBEsol against r²SCAN+rVV10": {"on_each_member's_sign": {"agree": 4, "disagree": 0}, "on_each_pair's_order": {"agree": 5, "disagree": 0, "too_close_to_tell": 1}, "mean_difference": -0.0325, "mean_absolute_difference_as_percent_of_the_mean_size": 4.2, "mean_absolute_difference_in_changes_between_members_as_percent_of_their_mean_size": 16.7}, "LDA against r²SCAN+rVV10": {"on_each_member's_sign": {"agree": 4, "disagree": 0}, "on_each_pair's_order": {"agree": 4, "disagree": 0, "too_close_to_tell": 2}, "mean_difference": 0.025, "mean_absolute_difference_as_percent_of_the_mean_size": 3.2, "mean_absolute_difference_in_changes_between_members_as_percent_of_their_mean_size": 22.2}, "HSE06 against r²SCAN+rVV10": {"on_each_member's_sign": {"agree": 4, "disagree": 0}, "on_each_pair's_order": {"agree": 3, "disagree": 0, "too_close_to_tell": 3}, "mean_difference": -0.0175, "mean_absolute_difference_as_percent_of_the_mean_size": 2.3, "mean_absolute_difference_in_changes_between_members_as_percent_of_their_mean_size": 50.0}}}, {"quantity": "the wurtzite phase's d33 with its plane clamped, in pm/V", "methods_and_checks": ["DFT, for one domain at 0 K, from structures that the learned potential PET-MAD proposed. Each functional has its own relaxations. This quantity wasn't checked against measurements in GaN."], "members": [{"member": "n = 0 (Ga48N48)", "r²SCAN+rVV10": 1.96, "r²SCAN": 1.82, "PBEsol": 1.96, "LDA": 1.98, "HSE06": 1.92}, {"member": "n = 1 (Ga45Be3N47)", "r²SCAN+rVV10": 2.07, "r²SCAN": 1.92, "PBEsol": 2.1, "LDA": 2.12, "HSE06": 2.0}, {"member": "n = 2 (Ga42Be6N46)", "r²SCAN+rVV10": 1.99, "r²SCAN": 1.86, "PBEsol": 2.03, "LDA": 2.05, "HSE06": 1.94}, {"member": "n = 3 (Ga39Be9N45)", "r²SCAN+rVV10": 2.17, "r²SCAN": 2.06, "PBEsol": 2.2, "LDA": 2.21, "HSE06": 2.17}], "agreement": {"margin": 0.05, "all methods": {"on_each_member's_sign": {"agree": 4, "disagree": 0}, "on_each_pair's_order": {"agree": 5, "disagree": 0, "too_close_to_tell": 1}}, "r²SCAN against r²SCAN+rVV10": {"on_each_member's_sign": {"agree": 4, "disagree": 0}, "on_each_pair's_order": {"agree": 5, "disagree": 0, "too_close_to_tell": 1}, "mean_difference": -0.132, "mean_absolute_difference_as_percent_of_the_mean_size": 6.5, "mean_absolute_difference_in_changes_between_members_as_percent_of_their_mean_size": 18.3}, "PBEsol against r²SCAN+rVV10": {"on_each_member's_sign": {"agree": 4, "disagree": 0}, "on_each_pair's_order": {"agree": 5, "disagree": 0, "too_close_to_tell": 1}, "mean_difference": 0.025, "mean_absolute_difference_as_percent_of_the_mean_size": 1.2, "mean_absolute_difference_in_changes_between_members_as_percent_of_their_mean_size": 16.9}, "LDA against r²SCAN+rVV10": {"on_each_member's_sign": {"agree": 4, "disagree": 0}, "on_each_pair's_order": {"agree": 5, "disagree": 0, "too_close_to_tell": 1}, "mean_difference": 0.0425, "mean_absolute_difference_as_percent_of_the_mean_size": 2.1, "mean_absolute_difference_in_changes_between_members_as_percent_of_their_mean_size": 18.3}, "HSE06 against r²SCAN+rVV10": {"on_each_member's_sign": {"agree": 4, "disagree": 0}, "on_each_pair's_order": {"agree": 5, "disagree": 0, "too_close_to_tell": 1}, "mean_difference": -0.04, "mean_absolute_difference_as_percent_of_the_mean_size": 2.0, "mean_absolute_difference_in_changes_between_members_as_percent_of_their_mean_size": 31.0}}}, {"quantity": "the wurtzite phase's thickness coupling kt², in %", "methods_and_checks": ["DFT, for one domain at 0 K, from structures that the learned potential PET-MAD proposed. Each functional has its own relaxations. This quantity wasn't checked against measurements in GaN."], "members": [{"member": "n = 0 (Ga48N48)", "r²SCAN+rVV10": 1.6, "r²SCAN": 1.4, "PBEsol": 1.5, "LDA": 1.7, "HSE06": 1.6}, {"member": "n = 1 (Ga45Be3N47)", "r²SCAN+rVV10": 1.7, "r²SCAN": 1.5, "PBEsol": 1.6, "LDA": 1.8, "HSE06": 1.7}, {"member": "n = 2 (Ga42Be6N46)", "r²SCAN+rVV10": 1.6, "r²SCAN": 1.4, "PBEsol": 1.5, "LDA": 1.7, "HSE06": 1.6}, {"member": "n = 3 (Ga39Be9N45)", "r²SCAN+rVV10": 1.8, "r²SCAN": 1.6, "PBEsol": 1.6, "LDA": 1.8, "HSE06": 1.8}], "agreement": {"margin": 0.15, "all methods": {"on_each_member's_sign": {"agree": 4, "disagree": 0}, "on_each_pair's_order": {"agree": 0, "disagree": 0, "too_close_to_tell": 6}}, "r²SCAN against r²SCAN+rVV10": {"on_each_member's_sign": {"agree": 4, "disagree": 0}, "on_each_pair's_order": {"agree": 2, "disagree": 0, "too_close_to_tell": 4}, "mean_difference": -0.2, "mean_absolute_difference_as_percent_of_the_mean_size": 11.9, "mean_absolute_difference_in_changes_between_members_as_percent_of_their_mean_size": null}, "PBEsol against r²SCAN+rVV10": {"on_each_member's_sign": {"agree": 4, "disagree": 0}, "on_each_pair's_order": {"agree": 0, "disagree": 0, "too_close_to_tell": 6}, "mean_difference": -0.125, "mean_absolute_difference_as_percent_of_the_mean_size": 7.5, "mean_absolute_difference_in_changes_between_members_as_percent_of_their_mean_size": null}, "LDA against r²SCAN+rVV10": {"on_each_member's_sign": {"agree": 4, "disagree": 0}, "on_each_pair's_order": {"agree": 0, "disagree": 0, "too_close_to_tell": 6}, "mean_difference": 0.075, "mean_absolute_difference_as_percent_of_the_mean_size": 4.5, "mean_absolute_difference_in_changes_between_members_as_percent_of_their_mean_size": null}, "HSE06 against r²SCAN+rVV10": {"on_each_member's_sign": {"agree": 4, "disagree": 0}, "on_each_pair's_order": {"agree": 2, "disagree": 0, "too_close_to_tell": 4}, "mean_difference": 0.0, "mean_absolute_difference_as_percent_of_the_mean_size": 0.0, "mean_absolute_difference_in_changes_between_members_as_percent_of_their_mean_size": null}}}, {"quantity": "the wurtzite phase's C33, in GPa", "methods_and_checks": ["DFT, for one domain at 0 K, from structures that the learned potential PET-MAD proposed. Each functional has its own relaxations. Against measurements, the stiffness of stress-free cells in r²SCAN+rVV10 had errors of −2 to +5% (5 values) in GaN."], "members": [{"member": "n = 0 (Ga48N48)", "r²SCAN+rVV10": 404.0, "r²SCAN": 399.0, "PBEsol": 382.0, "LDA": 409.0, "HSE06": 401.0}, {"member": "n = 1 (Ga45Be3N47)", "r²SCAN+rVV10": 383.0, "r²SCAN": 379.0, "PBEsol": 362.0, "LDA": 387.0, "HSE06": 382.0}, {"member": "n = 2 (Ga42Be6N46)", "r²SCAN+rVV10": 370.0, "r²SCAN": 366.0, "PBEsol": 350.0, "LDA": 374.0, "HSE06": 368.0}, {"member": "n = 3 (Ga39Be9N45)", "r²SCAN+rVV10": 350.0, "r²SCAN": 347.0, "PBEsol": 332.0, "LDA": 354.0, "HSE06": 349.0}], "agreement": {"margin": 1.5, "all methods": {"on_each_member's_sign": {"agree": 4, "disagree": 0}, "on_each_pair's_order": {"agree": 6, "disagree": 0}}, "r²SCAN against r²SCAN+rVV10": {"on_each_member's_sign": {"agree": 4, "disagree": 0}, "on_each_pair's_order": {"agree": 6, "disagree": 0}, "mean_difference": -4.0, "mean_absolute_difference_as_percent_of_the_mean_size": 1.1, "mean_absolute_difference_in_changes_between_members_as_percent_of_their_mean_size": 3.4}, "PBEsol against r²SCAN+rVV10": {"on_each_member's_sign": {"agree": 4, "disagree": 0}, "on_each_pair's_order": {"agree": 6, "disagree": 0}, "mean_difference": -20.2, "mean_absolute_difference_as_percent_of_the_mean_size": 5.4, "mean_absolute_difference_in_changes_between_members_as_percent_of_their_mean_size": 7.4}, "LDA against r²SCAN+rVV10": {"on_each_member's_sign": {"agree": 4, "disagree": 0}, "on_each_pair's_order": {"agree": 6, "disagree": 0}, "mean_difference": 4.25, "mean_absolute_difference_as_percent_of_the_mean_size": 1.1, "mean_absolute_difference_in_changes_between_members_as_percent_of_their_mean_size": 1.7}, "HSE06 against r²SCAN+rVV10": {"on_each_member's_sign": {"agree": 4, "disagree": 0}, "on_each_pair's_order": {"agree": 6, "disagree": 0}, "mean_difference": -1.75, "mean_absolute_difference_as_percent_of_the_mean_size": 0.5, "mean_absolute_difference_in_changes_between_members_as_percent_of_their_mean_size": 4.0}}}]}